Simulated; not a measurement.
{"formula": "Y6Ge2SbS3", "space_group": "C2/m", "property": "Mössbauer parameters", "of": {"nucleus": "121Sb"}, "method": {"name": "r²SCAN", "program": "dft", "known_error": "In our tests its isomer shifts missed 16 measured ones by 0.5 mm/s on average, and its quadrupole couplings missed 83 measured ones of various elements, three of them Sb's, by 10% in the median."}, "notes": ["The parameters are for atoms at rest. Velocities are for the γ ray of 37.13 keV. The coupling is eQVzz, for the ground level's tabulated quadrupole moment Q of −543 mb (Stone, IAEA, INDC(NDS)-0833, 2021).", "The isomer shift is against InSb, from the density at the nucleus by a straight line that is fitted to the measured shifts of 16 sites. In our tests that line put InSb itself at +0.47 mm/s, and not at zero. How well it ranks similar crystals hasn't been tested.", "Spin–orbit coupling is left out, which can move the gradients at and beside Sb. In our tests it moved some heavy elements' by next to nothing, and Bi's in Bi₂Se₃ by over half."], "values": {"sites": {"Sb": {"isomer_shift_mm_per_s": 1.56, "quadrupole_coupling_mm_per_s": -1.1, "Vzz_1e21_V_per_m2": 2.5, "asymmetry": 0.61, "Vzz_axis": "at 53° to its shortest bond (to Y)"}}}, "structure": {"cell": {"a": 17.809, "b": 4.102, "c": 8.187, "beta": 102.7}, "sites": [["Y", "4i", 0.1689, 0, 0.5812], ["Y", "4i", 0.1722, 0, 0.0937], ["Y", "4i", 0.4972, 0, 0.7352], ["Ge", "4i", 0.3334, 0, 0.6657], ["Sb", "2a", 0, 0, 0], ["S", "2c", 0, 0, 0.5], ["S", "4i", 0.3345, 0, 0.1663]], "relaxed_in": "r²SCAN", "starting_structure": "a calculated one from the Alexandria database"}, "ground_state": {"method": "r²SCAN", "program": "dft", "energy_above_hull_meV_per_atom": 49, "magnetic_order": "none"}, "notes_on_the_results": {"notes": ["By Löwdin's projections, Sb's valence shell holds 1.47 s and 3.97 p electrons, of which the p orbital along the axis of Vzz holds 1.34 electrons, and the two across it 1.32 each on average. These counts move charge from anions to cations, so they compare only between sites with like neighbours, and to about 0.03 electron. In our tests an imbalance of under 0.2 electron followed the gradient poorly. In a few test crystals an s electron was worth about −19 mm/s of shift, and a p electron +1."]}, "run_times": {"this_property": ["r²SCAN single point with electric field gradients, 2 runs (12 atoms): 11 s (288 k-points) and 17 s (756 k-points) on 16 vCPUs (AMD EPYC).", "r²SCAN single point (12 atoms, 288 k-points): 18 s on 16 vCPUs (AMD EPYC).", "Together these used 12 vCPU-minutes."]}}